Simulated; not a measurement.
{"formula": "CaPt2InSn", "space_group": "P2_1/m", "property": "electric field gradients and quadrupole couplings", "method": {"name": "r²SCAN", "program": "dft", "known_error": "These runs use's own PAW data, which differ from the ground state's."}, "notes": ["The gradients are for atoms at rest. Vzz is the tensor's principal value of largest size. A coupling is the size of eQVzz/h, for the isotope's tabulated quadrupole moment Q (Stone, IAEA, INDC(NDS)-0833, 2021). A site's number counts its element's sites in the structure's order.", "Spin–orbit coupling is left out, which can move the gradients at and beside Pt, In and Sn. In our tests it moved some heavy elements' by next to nothing, and Bi's in Bi₂Se₃ by over half."], "caution": "Some of these results are doubtful; see the notes after them.", "structure": {"cell": {"a": 4.83, "b": 4.553, "c": 10.289, "beta": 95.35}, "sites": [["Ca", "2e", 0.2403, 0.25, 0.2402], ["Pt", "2e", 0.288, 0.25, 0.6345], ["Pt", "2e", 0.8299, 0.25, 0.0014], ["In", "2e", 0.7619, 0.25, 0.5079], ["Sn", "2e", 0.3119, 0.25, 0.8865]], "relaxed_in": "r²SCAN", "starting_structure": "a calculated one from the Open Quantum Materials Database"}, "values": {"sites": {"Ca": {"Vzz_1e21_V_per_m2": 2.09, "asymmetry": 0.83, "isotope": "43Ca", "quadrupole_coupling_size_MHz": 2.06, "highest_NQR_line_MHz": 0.41}, "Pt1": {"Vzz_1e21_V_per_m2": 5.7, "asymmetry": 0.45, "Vzz_axis": "along b"}, "Pt2": {"Vzz_1e21_V_per_m2": 23.5, "asymmetry": 0.6, "Vzz_axis": "at 59° to its shortest bond (to Sn)"}, "In": {"Vzz_1e21_V_per_m2": 1.94, "asymmetry": 0.82, "isotope": "115In", "quadrupole_coupling_size_MHz": 36.2, "highest_NQR_line_MHz": 5.7}, "Sn": {"Vzz_1e21_V_per_m2": -5.85, "asymmetry": 0.74}}}, "ground_state": {"method": "r²SCAN", "program": "dft", "energy_above_hull_meV_per_atom": 41, "magnetic_order": "none"}, "notes_on_the_results": {"notes": ["By Löwdin's projections in the DFT code, Pt1's d orbitals hold 9.15 electrons, and dxy + dx²−y² − (dxz + dyz)/2 − dz² is −0.03, with z along the axis of Vzz; Pt2's d orbitals hold 9.14 electrons, and dxy + dx²−y² − (dxz + dyz)/2 − dz² is −0.10, with z along the axis of Vzz. These counts move charge from anions to cations, so they compare only between sites with like neighbours, and to about 0.03 electron. A positive imbalance makes Vzz more positive, but uneven p orbitals, which aren't counted, often outweigh it.", "The gradient at Pt1 and Pt2 is what is left of large parts that cancel.", "At Ca, In and Sn, a coarser mesh of k-points may change the gradient by up to a quarter, or by 0.04 × 10²¹ V/m² where it is small.", "We haven't compared a gradient at Pt1 and Pt2 with measurement, so the known error doesn't cover it.", "Where the asymmetry is near 1, Vzz's sign and axis say little."]}, "run_times": {"this_property": ["r²SCAN single point with electric field gradients (10 atoms, 1,728 k-points): 50 s on 16 vCPUs (Intel Xeon).", "r²SCAN single point with electric field gradients on a coarser k-mesh as a check (10 atoms, 880 k-points): 94 s on 4 vCPUs (Intel Xeon).", "r²SCAN single point (10 atoms, 420 k-points): 25 s on 16 vCPUs (AMD EPYC).", "Together these used 26 vCPU-minutes."]}}